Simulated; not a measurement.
{"material": "amorphous SiO₂/largely crystalline HfO₂ with an oxide layer of Bi", "family": "dipole layers between amorphous silica and largely crystalline hafnia", "design": {"dopant": "Bi", "codopant": null, "share": 50}, "added_cations_1e14_per_cm2": {"Bi": 7.26}, "method": "Learned potentials made this structure. NEP89 quenched the two films, and PET-MAD relaxed them, and then, with every mass set to 25 u, melted the middle of the stack at 5000 K, held it at 3200 K for 4.5 ps, cooled it to 1400 K in 9 ps and then to 100 K, and relaxed it. r²SCAN at 500 eV (PAW, Γ point, dipole correction) then relaxed it for up to 12 steps, towards 0.12 eV/Å. Atoms tagged 0 stayed where the potentials put them, and those tagged 2 moved as one body. The undoped stacks' and crystalline oxides' values were calculated beforehand in the DFT code, with the same PAW files. A threshold shift is the vacuum step of a blank, which is the same stack with a layer of HfO₂, less this stack's.", "check_against_measurements": "This method missed its check: for six elements, differences between mean shifts were 0.32 V off, where 0.25 was allowed and predicting no change gives 0.44. That supports a large change's direction, and not its size. The other quantities are unchecked. No measured shift was compared for Bi.", "limits": "There is no silicon channel, gate metal or fixed charge, and the layer was put at the interface by hand. The potentials have no explicit long-range electrostatics. PET-MAD's energies favour large dipoles more than r²SCAN's do, so it probably exaggerates differences between layers. The slab's free faces can set its gap. The melt's height is fixed by an assumed volume for each oxide, which the added thickness mostly repeats.", "note": "This is one small glass. Its step scatters from glass to glass by 0.6 to 1.2 V, depending on the layer, so only the mean of many is a prediction. A state's shares are as the DFT code divides it among the atoms, and another division would give other shares.", "zero_of_the_shifts": "The blank only adds HfO₂ to HfO₂, which should shift nothing, yet its vacuum step lies 0.26 ± 0.05 V from that of the stack with no layer, for an unknown cause. So the zero of these shifts is unsure by about that much, and those from the blank were mostly more negative than the measured ones.", "threshold_shift_of_all_cells_V": {"mean": -0.673, "standard_error": 0.064, "cells": 128, "mean_from_the_stack_with_no_layer": -0.408}, "r2SCAN": {"vacuum_step_hafnia_less_silica_eV": -1.431, "slab_gap_eV": 2.945, "highest_filled_state_shares": {"Si": 0.05, "O": 0.95, "Hf": 0.0, "Bi": 0.0}, "lowest_empty_state_shares": {"Si": 0.05, "O": 0.44, "Hf": 0.0, "Bi": 0.51}, "threshold_shift_V": 0.469, "largest_force_left_eV_per_angstrom": 0.087, "dopants": {"Bi": {"effective_coordination_number": 3.66, "oxygen_bond_angstrom": 2.183, "share_of_its_oxygens_on_Si": 0.33, "share_of_its_oxygens_on_Hf": 0.54}}, "Si_O_Si_bridges": 45, "oxygens_on_one_Si": 7, "O_O_bonds": 0}, "structure_from_the_learned_potentials": {"cell_angstrom": [10.5, 10.5, 29.0], "elements": "Si O Si O O Si Si O Si O O O O Si O Si O O O O Si O Si O O Si Si Si O O O O Si O O Si O O O Si O O O Si O Si O O O O O O O Si Si O O O O O O O Si Si Si O Si O O Si O O Hf Hf Hf Hf Hf O O O Hf Hf O Hf Hf O O O O O O Hf O O O O O O Hf Hf O Hf O O O O O O Hf O O O Hf O Hf O Hf Hf O O O O O Hf O Hf O O O O O Hf Hf O Hf Hf O O O O O O O O Bi O O O O O O O Bi O O Bi Bi O Bi O Bi Bi O Bi", "tags": "11110010100100000000010111100001010100101010001010110011000111111111001122212222211122112112121211111212111212122212112122121212122112212111212211111111111111111111", "positions_angstrom": [[6.883, 4.713, 8.779], [6.002, 8.567, 12.642], [3.789, 5.069, 12.885], [1.263, 9.6, 13.165], [0.617, 8.298, 5.522], [5.634, 7.336, 8.203], [7.695, 5.0, 11.418], [6.863, 6.361, 8.653], [0.448, 8.821, 12.028], [8.092, 10.269, 7.599], [0.619, 5.64, 5.658], [2.771, 6.907, 9.708], [3.835, 1.949, 5.032], [0.667, 4.243, 6.488], [4.625, 6.351, 7.377], [8.202, 0.136, 6.004], [4.425, 3.103, 7.274], [7.179, 9.641, 5.192], [0.771, 4.534, 8.087], [8.822, 2.155, 8.233], [4.677, 1.736, 8.112], [7.932, 4.345, 9.956], [8.435, 2.931, 6.866], [2.778, 9.59, 9.25], [6.398, 5.949, 11.513], [3.998, 3.85, 9.89], [4.398, 8.246, 12.916], [1.352, 7.004, 6.118], [7.817, 1.752, 5.881], [5.42, 7.312, 5.031], [9.778, 3.491, 6.166], [0.794, 8.682, 10.416], [3.579, 0.453, 5.675], [9.675, 1.954, 11.78], [2.006, 3.444, 6.056], [3.413, 8.294, 10.033], [9.753, 10.49, 5.524], [1.272, 7.04, 7.752], [5.076, 8.063, 9.57], [5.799, 8.831, 5.597], [3.588, 8.712, 11.58], [2.869, 7.014, 5.57], [4.591, 4.211, 14.035], [7.788, 0.97, 8.647], [6.238, 1.427, 8.436], [0.658, 9.84, 6.02], [7.936, 3.849, 12.522], [2.009, 0.063, 5.466], [0.357, 7.241, 12.506], [0.725, 9.852, 7.629], [8.138, 0.513, 10.157], [9.528, 9.718, 11.874], [3.978, 0.544, 7.253], [3.627, 3.347, 5.878], [10.455, 5.902, 11.636], [0.345, 0.553, 9.898], [5.976, 8.555, 7.19], [4.214, 4.76, 5.279], [7.401, 4.099, 7.389], [6.544, 6.026, 18.243], [8.824, 6.213, 11.536], [4.007, 2.216, 9.554], [9.456, 3.216, 12.782], [1.649, 5.772, 8.924], [9.583, 0.592, 10.939], [5.463, 4.308, 9.349], [1.15, 9.783, 9.212], [9.576, 2.736, 14.295], [4.566, 9.791, 5.114], [4.319, 6.324, 5.774], [2.241, 5.039, 13.371], [2.85, 4.61, 9.126], [6.905, 4.244, 22.437], [9.492, 2.49, 23.536], [4.242, 9.493, 23.529], [7.68, 4.228, 18.398], [9.494, 9.49, 23.533], [8.345, 0.744, 23.961], [5.496, 5.991, 21.953], [2.774, 5.992, 22.148], [1.658, 4.243, 22.44], [2.639, 4.117, 18.444], [6.56, 4.249, 20.235], [0.191, 2.303, 19.844], [9.491, 5.989, 23.535], [5.536, 4.246, 23.912], [1.485, 7.717, 20.322], [1.469, 9.671, 18.192], [0.286, 7.745, 23.902], [6.677, 7.674, 20.317], [4.896, 1.615, 15.376], [1.658, 7.744, 22.432], [1.145, 4.225, 20.168], [8.344, 4.243, 23.964], [7.775, 4.102, 16.429], [0.285, 4.239, 23.91], [6.698, 10.085, 15.384], [9.57, 0.468, 19.639], [5.393, 9.477, 19.745], [2.802, 0.751, 18.336], [3.297, 6.57, 15.703], [6.907, 7.738, 22.434], [3.893, 2.507, 18.188], [2.771, 2.495, 22.152], [8.631, 1.163, 16.779], [8.963, 2.858, 19.122], [4.033, 5.651, 18.054], [0.247, 2.485, 21.954], [5.192, 2.481, 19.831], [8.026, 5.989, 22.142], [5.795, 7.535, 15.772], [5.493, 2.501, 21.953], [6.909, 0.743, 22.434], [2.771, 9.494, 22.141], [0.417, 9.464, 19.856], [5.534, 0.745, 23.901], [4.755, 10.156, 15.721], [7.909, 0.918, 18.592], [8.345, 7.736, 23.961], [1.542, 0.74, 20.307], [8.021, 2.495, 22.147], [3.095, 7.747, 23.959], [9.022, 5.666, 18.938], [4.242, 2.495, 23.538], [4.246, 7.812, 19.643], [1.656, 0.743, 22.434], [4.141, 0.636, 19.909], [3.095, 0.742, 23.96], [0.603, 5.798, 10.217], [0.244, 9.494, 21.948], [5.536, 7.744, 23.905], [7.917, 7.574, 18.563], [5.172, 5.99, 19.81], [3.094, 4.246, 23.969], [4.244, 5.994, 23.538], [0.251, 6.149, 19.792], [5.494, 9.489, 21.946], [9.583, 7.991, 19.591], [6.645, 0.824, 20.331], [7.05, 9.512, 18.503], [0.251, 5.988, 21.955], [10.434, 4.466, 12.409], [0.285, 0.738, 23.908], [8.018, 9.49, 22.152], [7.579, 8.257, 14.996], [3.94, 4.234, 11.486], [3.964, 4.223, 20.074], [6.526, 2.435, 18.29], [1.397, 5.907, 18.146], [3.991, 9.149, 14.174], [2.587, 3.979, 16.261], [8.586, 7.926, 16.764], [1.447, 5.726, 15.22], [4.243, 6.631, 12.972], [1.379, 2.364, 18.263], [7.052, 7.895, 11.016], [0.838, 9.936, 15.301], [4.352, 9.851, 17.72], [2.762, 7.673, 17.669], [1.257, 8.034, 15.881], [3.162, 2.568, 14.752], [7.679, 2.296, 15.331], [2.605, 0.478, 16.058], [5.14, 5.529, 16.076]]}, "structure_after_r2SCAN": {"cell_angstrom": [10.5, 10.5, 29.0], "elements": "Si O Si O O Si Si O Si O O O O Si O Si O O O O Si O Si O O Si Si Si O O O O Si O O Si O O O Si O O O Si O Si O O O O O O O Si Si O O O O O O O Si Si Si O Si O O Si O O Hf Hf Hf Hf Hf O O O Hf Hf O Hf Hf O O O O O O Hf O O O O O O Hf Hf O Hf O O O O O O Hf O O O Hf O Hf O Hf Hf O O O O O Hf O Hf O O O O O Hf Hf O Hf Hf O O O O O O O O Bi O O O O O O O Bi O O Bi Bi O Bi O Bi Bi O Bi", "tags": "11110010100100000000010111100001010100101010001010110011000111111111001122212222211122112112121211111212111212122212112122121212122112212111212211111111111111111111", "positions_angstrom": [[6.888, 4.707, 8.78], [6.005, 8.444, 12.614], [3.814, 4.906, 12.844], [1.3, 9.547, 13.164], [0.617, 8.298, 5.522], [5.634, 7.336, 8.203], [7.723, 4.962, 11.41], [6.863, 6.361, 8.653], [0.476, 8.8, 12.015], [8.092, 10.269, 7.599], [0.619, 5.64, 5.658], [2.805, 6.891, 9.664], [3.835, 1.949, 5.032], [0.667, 4.243, 6.488], [4.625, 6.351, 7.377], [8.202, 0.136, 6.004], [4.425, 3.103, 7.274], [7.179, 9.641, 5.192], [0.771, 4.534, 8.087], [8.822, 2.155, 8.233], [4.677, 1.736, 8.112], [7.937, 4.308, 9.946], [8.435, 2.931, 6.866], [2.797, 9.583, 9.264], [6.427, 5.905, 11.494], [3.998, 3.823, 9.839], [4.416, 8.073, 12.883], [1.352, 7.004, 6.118], [7.817, 1.752, 5.881], [5.42, 7.312, 5.031], [9.778, 3.491, 6.166], [0.812, 8.661, 10.4], [3.579, 0.453, 5.675], [9.683, 1.956, 11.723], [2.006, 3.444, 6.056], [3.43, 8.273, 10.026], [9.753, 10.49, 5.524], [1.272, 7.04, 7.752], [5.089, 8.068, 9.566], [5.799, 8.831, 5.597], [3.582, 8.616, 11.593], [2.869, 7.014, 5.57], [4.658, 3.994, 13.918], [7.788, 0.97, 8.647], [6.238, 1.427, 8.436], [0.658, 9.84, 6.02], [7.984, 3.838, 12.537], [2.009, 0.063, 5.466], [0.357, 7.225, 12.491], [0.725, 9.852, 7.629], [8.15, 0.484, 10.146], [9.561, 9.712, 11.864], [3.978, 0.544, 7.253], [3.627, 3.347, 5.878], [10.47, 5.899, 11.609], [0.366, 0.537, 9.889], [5.976, 8.555, 7.19], [4.214, 4.76, 5.279], [7.401, 4.099, 7.389], [6.763, 5.639, 18.098], [8.841, 6.19, 11.48], [3.991, 2.187, 9.538], [9.513, 3.202, 12.75], [1.667, 5.768, 8.906], [9.6, 0.576, 10.918], [5.468, 4.286, 9.322], [1.166, 9.77, 9.206], [9.715, 2.693, 14.243], [4.566, 9.791, 5.114], [4.319, 6.324, 5.774], [2.276, 4.836, 13.331], [2.872, 4.608, 9.069], [7.138, 3.844, 22.291], [9.725, 2.091, 23.39], [4.475, 9.094, 23.382], [7.894, 3.838, 18.265], [9.727, 9.091, 23.387], [8.578, 0.345, 23.815], [5.728, 5.592, 21.806], [3.007, 5.593, 22.002], [1.891, 3.844, 22.294], [2.856, 3.73, 18.321], [6.796, 3.858, 20.09], [0.396, 1.912, 19.709], [9.724, 5.59, 23.389], [5.769, 3.847, 23.766], [1.703, 7.328, 20.176], [1.655, 9.32, 18.028], [0.518, 7.346, 23.756], [6.932, 7.282, 20.166], [5.091, 1.363, 15.225], [1.891, 7.345, 22.286], [1.37, 3.838, 20.027], [8.577, 3.844, 23.818], [7.837, 3.714, 16.295], [0.518, 3.84, 23.763], [6.878, 9.79, 15.27], [9.801, 0.078, 19.475], [5.628, 9.099, 19.602], [3.009, 0.393, 18.25], [3.432, 6.164, 15.611], [7.14, 7.339, 22.287], [4.113, 2.122, 18.071], [3.004, 2.096, 22.006], [8.855, 0.815, 16.628], [9.174, 2.468, 18.984], [4.264, 5.254, 17.915], [0.48, 2.086, 21.808], [5.42, 2.09, 19.699], [8.259, 5.59, 21.996], [5.903, 7.258, 15.718], [5.725, 2.102, 21.806], [7.141, 0.344, 22.288], [3.004, 9.095, 21.994], [0.633, 9.068, 19.71], [5.767, 0.346, 23.754], [4.939, 9.919, 15.64], [8.135, 0.531, 18.441], [8.578, 7.337, 23.815], [1.766, 0.344, 20.165], [8.254, 2.096, 22.001], [3.328, 7.348, 23.813], [9.258, 5.276, 18.746], [4.475, 2.096, 23.392], [4.494, 7.428, 19.522], [1.889, 0.344, 22.288], [4.371, 0.258, 19.817], [3.328, 0.342, 23.813], [0.641, 5.806, 10.204], [0.477, 9.095, 21.802], [5.768, 7.344, 23.759], [8.139, 7.177, 18.402], [5.4, 5.609, 19.673], [3.327, 3.847, 23.823], [4.476, 5.595, 23.392], [0.469, 5.76, 19.646], [5.727, 9.09, 21.799], [9.82, 7.596, 19.402], [6.888, 0.427, 20.187], [7.286, 9.124, 18.354], [0.484, 5.589, 21.809], [10.46, 4.467, 12.374], [0.518, 0.339, 23.762], [8.251, 9.091, 22.005], [7.676, 7.93, 14.867], [3.942, 4.138, 11.426], [4.192, 3.842, 19.95], [6.74, 2.029, 18.154], [1.623, 5.533, 18.007], [4.026, 8.905, 14.195], [2.722, 3.606, 16.158], [8.756, 7.541, 16.58], [1.52, 5.377, 15.217], [4.26, 6.467, 12.914], [1.589, 1.984, 18.146], [7.089, 7.848, 10.983], [1.011, 9.647, 15.354], [4.591, 9.532, 17.616], [2.978, 7.294, 17.487], [1.443, 7.688, 15.774], [3.329, 2.272, 14.612], [7.87, 1.936, 15.18], [2.812, 0.216, 16.007], [5.336, 5.209, 15.938]]}, "run_times": ["melt and quench of 2 cells with the learned potential PET-MAD, 64 runs (164 atoms): 2,056 to 6,137 s each on 4 vCPUs (AMD EPYC, Intel Xeon).", "r²SCAN relaxation, 128 runs (164 atoms): 102 to 1,683 s each on 16 vCPUs (AMD EPYC, Intel Xeon).", "HSE06 single point, 4 runs (164 atoms): 392 to 1,036 s each on 16 vCPUs (AMD EPYC, Intel Xeon)."]}